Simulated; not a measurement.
{"formula": "NaCu2ThCl8", "space_group": "P-1", "property": "effective masses", "method": {"name": "r²SCAN+rVV10 without spin–orbit coupling or phonons, as the bare bands' conductivity masses, averaged over each edge's carriers at 300 K", "program": "The DFT code and BoltzTraP2 26.3.1"}, "notes": ["A carrier's mass is the harmonic mean over directions.", "The distance to the next band is the least at one k-point, among the states within 0.1 eV of the edge.", "The moments are held in their order, which a real crystal may have lost at 300 K. Another order, even of nearly the same energy, can halve or double a heavy mass.", "Values are capped at 50 mₑ. A heavier mass is only rough, and the interpolation's noise can make it far too light.", "In reality an actinide's 5f bands are much changed by spin–orbit coupling and by correlation, which are left out, so the figures for any edge that is made of them are only a rough guide.", "The remaining notes are on the crystal's structure and ground state.", "r²SCAN binds monovalent Cu in halides too weakly against divalent Cu and the metal, by 0.3 to 0.5 eV for each Cu atom in our tests against measurement. So it makes the real CuCl, CuBr and CuI unstable, and halides with less Cu too stable.", "Without a U, the gap in r²SCAN+rVV10 of a compound with moments on an open d shell can be several times too narrow.", "r²SCAN+rVV10 can choose the wrong magnetic order, or give one to a crystal that really has none."], "caution": "Some of these results are doubtful; see the notes after them.", "structure": {"cell": {"a": 6.599, "b": 6.146, "c": 8.323, "alpha": 89.53, "beta": 108.03, "gamma": 106.42}, "sites": [["Na", "1a", 0, 0, 0], ["Cu", "2i", 0.3681, 0.5648, 0.8375], ["Th", "1b", 0, 0, 0.5], ["Cl", "2i", 0.2369, 0.9161, 0.3164], ["Cl", "2i", 0.2595, 0.9066, 0.8059], ["Cl", "2i", 0.263, 0.4369, 0.5598], ["Cl", "2i", 0.2735, 0.4458, 0.066]], "relaxed_in": "r²SCAN+rVV10", "starting_structure": "a calculated one from the Alexandria database"}, "values": {"electron_mass_mₑ": "over 50", "electron_masses_by_direction_mₑ": {"at 8° from [101]": "over 50", "at 8° from the normal to the ac plane": "over 50", "at 13° from [10−1]": "over 50"}, "electron_density_of_states_mass_mₑ": 18, "effective_density_of_conduction_states_at_300_K_per_cm3": 1.9e+21, "distance_to_the_next_conduction_band_of_its_spin_eV": 2.92, "hole_mass_mₑ": "over 50", "hole_masses_by_direction_mₑ": {"at 25° from the normal to the bc plane": 30, "at 14° from [01−1]": 46, "at 11° from [1−1−1]": "over 50"}, "hole_density_of_states_mass_mₑ": 15, "effective_density_of_valence_states_at_300_K_per_cm3": 1.4e+21, "distance_to_the_next_valence_band_of_its_spin_eV": 0.36}, "ground_state": {"method": "r²SCAN+rVV10", "program": "dft", "energy_above_hull_meV_per_atom": 62, "magnetic_order": "antiferromagnetic", "kind_of_order_is_decided_in_this_method": false}, "notes_on_the_results": {"notes": ["Electrons: 110 mₑ at 8° from [101], 310 at 8° from the normal to the ac plane and 720 at 13° from [10−1], with a harmonic mean of 220. Their density-of-states mass, with all bands and valleys, is 17.7 mₑ. At the edge's own wavevector, the next band of its spin lies 2.97 eV higher. Among the states within 0.1 eV of the edge, that vertical distance falls to about 2.92 eV.", "Holes: 30.2 mₑ at 25° from the normal to the bc plane, 45.8 at 14° from [01−1] and 240 at 11° from [1−1−1], with a harmonic mean of 51. Their density-of-states mass, with all bands and valleys, is 14.5 mₑ. At the edge's own wavevector, the next band of its spin lies 0.40 eV lower. Among the states within 0.1 eV of the edge, that vertical distance falls to about 0.36 eV.", "The gap of these bands, 0.47 eV, is well under HSE06's, 1.05, but HSE06 can overstate the gaps of such compounds, so either may be the nearer.", "The magnetic cell is twice as large as the crystal's primitive cell. That folds the bands, so the next band can be the same one, brought from another wavevector.", "The remaining notes are on the crystal's structure and ground state.", "The crystal's relaxation moved far from the starting structure.", "The magnetic order is undecided, since the lowest states are too close to rank with confidence.", "The gap depends on the order: in r²SCAN+rVV10 and on the same k-points, another state, with a net moment of 1.0 μB per formula unit, has a gap that is 0.21 eV narrower."], "on_the_method": {"known_error": "We have no test on magnets or on bands as narrow as its electrons' and holes', whose masses depend strongly on the functional, and whose real carriers often hop as small polarons."}}, "run_times": {"this_property": ["r²SCAN+rVV10 single point with band energies, 5 runs (24 atoms, 72 k-points, spin-polarised): from 56 s (bands at 24 k-points) to 3.0 min (bands at 320 k-points) on 16 vCPUs (Intel Xeon), summing to 9.2 min.", "BoltzTraP2, band interpolation and Boltzmann transport (24 atoms, 8 bands, 50 irreducible k-points): 4 s on 4 vCPUs (Intel Xeon).", "Together these used 2.5 vCPU-hours."]}}